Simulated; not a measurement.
{"material": "amorphous B₀.₈Mg₀.₂O₁.₄ on GaN", "family": "amorphous insulators on GaN and silicon carbide", "design": {"channel": "GaN", "host": "B", "guest": "Mg", "share": 0.2, "nitrogen": 0}, "what": "one periodic stack of amorphous B₀.₈Mg₀.₂O₁.₄ and GaN(0001), with two interfaces", "formula": "Ga120Mg12B48H18N120O93", "method": "Quenched from the melt with the learned potential PET-MAD, and partly relaxed in r²SCAN with the channel's inner planes held. The barriers use this stack's line-up, HSE06 edges for the channel, and dielectric-dependent PBE0 edges for the vibrating glass. The channel is two mirrored halves, whose backs are capped with hydrogen and face each other across a gap.", "check_against_measurements": {"summary": "Barriers for holes were compared with 18 photoemission values from three groups, mostly of simple oxides on GaN. A change of insulator within one group's values was 0.63 eV off, against 1.03 eV for predicting no change, but among the metal oxides alone it was hardly better than predicting no change. Barriers for electrons failed the same check (1.6 eV off, no better than no change), and oxynitrides, the interface's own dipole and the other properties are unchecked.", "properties": {"barrier for holes": {"bar": "missed, with an error in a change of 0.63 eV, where 0.5 was allowed and predicting no change gives 1.03", "least_change_taken_as_resolved": "0.65 eV"}}, "failed": {"barrier for electrons": "an error in a change of 1.63 eV, against a bar of 0.50 and 1.60 for predicting no change"}}, "known_limit": "Against 12 measured cases on GaN and SiC, ten of this method's conduction edges were within about 0.8 eV, as often high as low. MgO's was about 3 eV too low, and that of an oxide of Al and Ti 1.5 eV too high. So a change in the barrier for electrons between insulators was no better than predicting none.", "caveats": ["By our own rule, a cell is partly crystallised if its cations' strongest Bragg peak is over half a perfect crystal's. Glassy ones have 0.15 to 0.4 of it, and some lie between.", "The hybrid's gaps of these glasses can miss those of real films by about 2 eV either way. Silica's is 9.9 eV against a measured 8.9 (Afanas'ev and Stesmans, 2000), and MgO's barriers on GaN are 2.3 eV for holes and 0.1 for electrons, against a measured 1.2 and 2.8 (Supardan and colleagues, 2019)."], "quench_ps": 14.1, "partly_crystallised": false, "strongest_bragg_peak_of_the_cations": 0.133, "barriers_ev": {"electrons": 3.991, "holes": 1.8}, "r2scan_gap_at_one_k_point_ev": 1.507, "largest_force_left_ev_angstrom": 0.093, "structure_from_learned_potential": {"lattice_angstrom": [[9.567, 5.524, 0.0], [-9.567, 5.524, 0.0], [0.0, 0.0, 49.422]], "sites_fractional": [["Ga", 0.9961, 0.4956, 0.5654], ["Ga", 0.1677, 0.8342, 0.5665], ["Ga", 0.0078, 0.0056, 0.5679], ["Ga", 0.1656, 0.3296, 0.5655], ["Ga", 0.3386, 0.6733, 0.568], ["Ga", 0.3383, 0.1658, 0.5659], ["Ga", 0.5019, 0.5012, 0.5696], ["Ga", 0.6743, 0.8355, 0.5676], ["Ga", 0.5034, 0.9977, 0.5665], ["Ga", 0.6621, 0.3318, 0.5682], ["Ga", 0.8391, 0.6623, 0.5675], ["Ga", 0.8349, 0.1662, 0.5665], ["N", 0.1664, 0.6653, 0.5552], ["N", 0.3375, 0.9967, 0.5541], ["N", 0.1739, 0.1679, 0.5532], ["N", 0.3341, 0.5026, 0.5563], ["N", 0.5066, 0.8339, 0.5537], ["N", 0.5005, 0.3379, 0.5539], ["N", 0.6718, 0.667, 0.5563], ["N", 0.8404, 0.0029, 0.5542], ["N", 0.6668, 0.1667, 0.555], ["N", 0.8289, 0.4931, 0.5535], ["N", 0.0015, 0.8352, 0.5549], ["N", 0.9987, 0.3317, 0.5535], ["Ga", 0.1671, 0.6666, 0.5153], ["Ga", 0.3341, 0.9997, 0.5147], ["Ga", 0.1674, 0.1663, 0.5145], ["Ga", 0.3342, 0.5007, 0.5158], ["Ga", 0.5011, 0.8335, 0.5148], ["Ga", 0.5004, 0.3347, 0.5151], ["Ga", 0.6672, 0.6665, 0.5159], ["Ga", 0.8345, 0.0003, 0.5151], ["Ga", 0.6666, 0.1672, 0.5152], ["Ga", 0.8319, 0.4987, 0.5147], ["Ga", 0.9999, 0.8339, 0.5153], ["Ga", 0.9994, 0.3328, 0.5144], ["N", 0.0, 0.5, 0.5022], ["N", 0.1667, 0.8333, 0.5022], ["N", 0.0, 0.0, 0.5022], ["N", 0.1667, 0.3333, 0.5022], ["N", 0.3333, 0.6667, 0.5022], ["N", 0.3333, 0.1667, 0.5022], ["N", 0.5, 0.5, 0.5022], ["N", 0.6667, 0.8333, 0.5022], ["N", 0.5, 0.0, 0.5022], ["N", 0.6667, 0.3333, 0.5022], ["N", 0.8333, 0.6667, 0.5022], ["N", 0.8333, 0.1667, 0.5022], ["Ga", 0.0, 0.5, 0.4626], ["Ga", 0.1667, 0.8333, 0.4626], ["Ga", 0.0, 0.0, 0.4626], ["Ga", 0.1667, 0.3333, 0.4626], ["Ga", 0.3333, 0.6667, 0.4626], ["Ga", 0.3333, 0.1667, 0.4626], ["Ga", 0.5, 0.5, 0.4626], ["Ga", 0.6667, 0.8333, 0.4626], ["Ga", 0.5, 0.0, 0.4626], ["Ga", 0.6667, 0.3333, 0.4626], ["Ga", 0.8333, 0.6667, 0.4626], ["Ga", 0.8333, 0.1667, 0.4626], ["N", 0.1667, 0.6667, 0.4497], ["N", 0.3333, 1.0, 0.4497], ["N", 0.1667, 0.1667, 0.4497], ["N", 0.3333, 0.5, 0.4497], ["N", 0.5, 0.8333, 0.4497], ["N", 0.5, 0.3333, 0.4497], ["N", 0.6667, 0.6667, 0.4497], ["N", 0.8333, 1.0, 0.4497], ["N", 0.6667, 0.1667, 0.4497], ["N", 0.8333, 0.5, 0.4497], ["N", 0.0, 0.8333, 0.4497], ["N", 1.0, 0.3333, 0.4497], ["Ga", 0.1667, 0.6667, 0.4101], ["Ga", 0.3333, 1.0, 0.4101], ["Ga", 0.1667, 0.1667, 0.4101], ["Ga", 0.3333, 0.5, 0.4101], ["Ga", 0.5, 0.8333, 0.4101], ["Ga", 0.5, 0.3333, 0.4101], ["Ga", 0.6667, 0.6667, 0.4101], ["Ga", 0.8333, 1.0, 0.4101], ["Ga", 0.6667, 0.1667, 0.4101], ["Ga", 0.8333, 0.5, 0.4101], ["Ga", 0.0, 0.8333, 0.4101], ["Ga", 1.0, 0.3333, 0.4101], ["N", 0.0, 0.5, 0.3971], ["N", 0.1667, 0.8333, 0.3971], ["N", 0.0, 0.0, 0.3971], ["N", 0.1667, 0.3333, 0.3971], ["N", 0.3333, 0.6667, 0.3971], ["N", 0.3333, 0.1667, 0.3971], ["N", 0.5, 0.5, 0.3971], ["N", 0.6667, 0.8333, 0.3971], ["N", 0.5, 0.0, 0.3971], ["N", 0.6667, 0.3333, 0.3971], ["N", 0.8333, 0.6667, 0.3971], ["N", 0.8333, 0.1667, 0.3971], ["Ga", 0.0, 0.5, 0.3575], ["Ga", 0.1667, 0.8333, 0.3575], ["Ga", 0.0, 0.0, 0.3575], ["Ga", 0.1667, 0.3333, 0.3575], ["Ga", 0.3333, 0.6667, 0.3575], ["Ga", 0.3333, 0.1667, 0.3575], ["Ga", 0.5, 0.5, 0.3575], ["Ga", 0.6667, 0.8333, 0.3575], ["Ga", 0.5, 0.0, 0.3575], ["Ga", 0.6667, 0.3333, 0.3575], ["Ga", 0.8333, 0.6667, 0.3575], ["Ga", 0.8333, 0.1667, 0.3575], ["N", 0.1667, 0.6667, 0.3446], ["N", 0.3333, 1.0, 0.3446], ["N", 0.1667, 0.1667, 0.3446], ["N", 0.3333, 0.5, 0.3446], ["N", 0.5, 0.8333, 0.3446], ["N", 0.5, 0.3333, 0.3446], ["N", 0.6667, 0.6667, 0.3446], ["N", 0.8333, 1.0, 0.3446], ["N", 0.6667, 0.1667, 0.3446], ["N", 0.8333, 0.5, 0.3446], ["N", 0.0, 0.8333, 0.3446], ["N", 1.0, 0.3333, 0.3446], ["H", 0.3333, 1.0, 0.3239], ["H", 0.1667, 0.1667, 0.3239], ["H", 0.3333, 0.5, 0.3239], ["H", 0.5, 0.8333, 0.3239], ["H", 0.6667, 0.6667, 0.3239], ["H", 0.6667, 0.1667, 0.3239], ["H", 0.8333, 0.5, 0.3239], ["H", 0.0, 0.8333, 0.3239], ["H", 1.0, 0.3333, 0.3239], ["Ga", 0.0036, 0.4955, 0.9969], ["Ga", 0.1637, 0.8319, 1.0], ["Ga", 0.0039, 0.0002, 0.002], ["Ga", 0.1586, 0.33, 0.0], ["Ga", 0.3354, 0.6704, 0.0008], ["Ga", 0.3383, 0.1736, 0.9997], ["Ga", 0.5005, 0.499, 0.0003], ["Ga", 0.6704, 0.8401, 0.0001], ["Ga", 0.5041, 0.0137, 0.9995], ["Ga", 0.6719, 0.3347, 0.0006], ["Ga", 0.8361, 0.6711, 0.0004], ["Ga", 0.8301, 0.1624, 0.0022], ["N", 0.1658, 0.6649, 0.0121], ["N", 0.3299, 0.0015, 0.0121], ["N", 0.1694, 0.1693, 0.0132], ["N", 0.3316, 0.4992, 0.0118], ["N", 0.5025, 0.8415, 0.0118], ["N", 0.5057, 0.3363, 0.0133], ["N", 0.6656, 0.6683, 0.0119], ["N", 0.8377, 0.9987, 0.0142], ["N", 0.6684, 0.1706, 0.015], ["N", 0.8394, 0.5046, 0.0111], ["N", 0.9995, 0.8326, 0.0149], ["N", 0.9953, 0.3311, 0.0139], ["Ga", 0.1655, 0.6659, 0.052], ["Ga", 0.3326, 0.0001, 0.052], ["Ga", 0.1672, 0.1672, 0.0526], ["Ga", 0.3328, 0.4994, 0.0522], ["Ga", 0.5007, 0.8353, 0.0521], ["Ga", 0.5009, 0.3333, 0.0527], ["Ga", 0.6669, 0.667, 0.0522], ["Ga", 0.8342, 0.9999, 0.0532], ["Ga", 0.6667, 0.167, 0.0534], ["Ga", 0.8351, 0.5007, 0.0517], ["Ga", 0.0001, 0.8332, 0.0534], ["Ga", 0.9993, 0.3335, 0.0527], ["N", 0.0, 0.5, 0.0655], ["N", 0.1667, 0.8333, 0.0655], ["N", 0.0, 0.0, 0.0655], ["N", 0.1667, 0.3333, 0.0655], ["N", 0.3333, 0.6667, 0.0655], ["N", 0.3333, 0.1667, 0.0655], ["N", 0.5, 0.5, 0.0655], ["N", 0.6667, 0.8333, 0.0655], ["N", 0.5, 0.0, 0.0655], ["N", 0.6667, 0.3333, 0.0655], ["N", 0.8333, 0.6667, 0.0655], ["N", 0.8333, 0.1667, 0.0655], ["Ga", 0.0, 0.5, 0.1051], ["Ga", 0.1667, 0.8333, 0.1051], ["Ga", 0.0, 0.0, 0.1051], ["Ga", 0.1667, 0.3333, 0.1051], ["Ga", 0.3333, 0.6667, 0.1051], ["Ga", 0.3333, 0.1667, 0.1051], ["Ga", 0.5, 0.5, 0.1051], ["Ga", 0.6667, 0.8333, 0.1051], ["Ga", 0.5, 0.0, 0.1051], ["Ga", 0.6667, 0.3333, 0.1051], ["Ga", 0.8333, 0.6667, 0.1051], ["Ga", 0.8333, 0.1667, 0.1051], ["N", 0.1667, 0.6667, 0.1181], ["N", 0.3333, 1.0, 0.1181], ["N", 0.1667, 0.1667, 0.1181], ["N", 0.3333, 0.5, 0.1181], ["N", 0.5, 0.8333, 0.1181], ["N", 0.5, 0.3333, 0.1181], ["N", 0.6667, 0.6667, 0.1181], ["N", 0.8333, 1.0, 0.1181], ["N", 0.6667, 0.1667, 0.1181], ["N", 0.8333, 0.5, 0.1181], ["N", 0.0, 0.8333, 0.1181], ["N", 1.0, 0.3333, 0.1181], ["Ga", 0.1667, 0.6667, 0.1577], ["Ga", 0.3333, 1.0, 0.1577], ["Ga", 0.1667, 0.1667, 0.1577], ["Ga", 0.3333, 0.5, 0.1577], ["Ga", 0.5, 0.8333, 0.1577], ["Ga", 0.5, 0.3333, 0.1577], ["Ga", 0.6667, 0.6667, 0.1577], ["Ga", 0.8333, 1.0, 0.1577], ["Ga", 0.6667, 0.1667, 0.1577], ["Ga", 0.8333, 0.5, 0.1577], ["Ga", 0.0, 0.8333, 0.1577], ["Ga", 1.0, 0.3333, 0.1577], ["N", 0.0, 0.5, 0.1706], ["N", 0.1667, 0.8333, 0.1706], ["N", 0.0, 0.0, 0.1706], ["N", 0.1667, 0.3333, 0.1706], ["N", 0.3333, 0.6667, 0.1706], ["N", 0.3333, 0.1667, 0.1706], ["N", 0.5, 0.5, 0.1706], ["N", 0.6667, 0.8333, 0.1706], ["N", 0.5, 0.0, 0.1706], ["N", 0.6667, 0.3333, 0.1706], ["N", 0.8333, 0.6667, 0.1706], ["N", 0.8333, 0.1667, 0.1706], ["Ga", 0.0, 0.5, 0.2102], ["Ga", 0.1667, 0.8333, 0.2102], ["Ga", 0.0, 0.0, 0.2102], ["Ga", 0.1667, 0.3333, 0.2102], ["Ga", 0.3333, 0.6667, 0.2102], ["Ga", 0.3333, 0.1667, 0.2102], ["Ga", 0.5, 0.5, 0.2102], ["Ga", 0.6667, 0.8333, 0.2102], ["Ga", 0.5, 0.0, 0.2102], ["Ga", 0.6667, 0.3333, 0.2102], ["Ga", 0.8333, 0.6667, 0.2102], ["Ga", 0.8333, 0.1667, 0.2102], ["N", 0.1667, 0.6667, 0.2232], ["N", 0.3333, 1.0, 0.2232], ["N", 0.1667, 0.1667, 0.2232], ["N", 0.3333, 0.5, 0.2232], ["N", 0.5, 0.8333, 0.2232], ["N", 0.5, 0.3333, 0.2232], ["N", 0.6667, 0.6667, 0.2232], ["N", 0.8333, 1.0, 0.2232], ["N", 0.6667, 0.1667, 0.2232], ["N", 0.8333, 0.5, 0.2232], ["N", 0.0, 0.8333, 0.2232], ["N", 1.0, 0.3333, 0.2232], ["H", 0.3333, 1.0, 0.2438], ["H", 0.1667, 0.1667, 0.2438], ["H", 0.3333, 0.5, 0.2438], ["H", 0.5, 0.8333, 0.2438], ["H", 0.6667, 0.6667, 0.2438], ["H", 0.6667, 0.1667, 0.2438], ["H", 0.8333, 0.5, 0.2438], ["H", 0.0, 0.8333, 0.2438], ["H", 1.0, 0.3333, 0.2438], ["Mg", 0.1466, 0.1601, 0.9435], ["O", 0.1032, 0.2912, 0.9644], ["O", 0.7672, 0.3645, 0.6767], ["B", 0.5445, 0.7632, 0.7615], ["B", 0.9542, 0.602, 0.8882], ["O", 0.6204, 0.322, 0.6045], ["B", 0.3867, 0.7672, 0.9444], ["B", 0.539, 0.9387, 0.7915], ["O", 0.248, 0.3633, 0.7283], ["B", 0.1918, 0.9199, 0.6245], ["O", 0.1063, 0.2848, 0.6007], ["B", 0.2845, 0.4144, 0.8194], ["O", 0.1671, 0.4556, 0.927], ["O", 0.428, 0.4909, 0.6981], ["B", 0.9579, 0.9615, 0.7036], ["B", 0.8762, 0.3395, 0.6779], ["O", 0.0509, 0.0419, 0.6038], ["O", 0.8981, 0.6228, 0.8637], ["B", 0.2252, 0.0771, 0.7106], ["O", 0.5264, 0.5516, 0.6545], ["O", 0.201, 0.9746, 0.6469], ["O", 0.0989, 0.6887, 0.8903], ["O", 0.1862, 0.4102, 0.8378], ["B", 0.4861, 0.2683, 0.6132], ["O", 0.1706, 0.9911, 0.7831], ["Mg", 0.6856, 0.6891, 0.9415], ["O", 0.337, 0.6774, 0.9633], ["O", 0.0133, 0.1123, 0.9154], ["B", 0.9489, 0.579, 0.6137], ["B", 0.4117, 0.0018, 0.8654], ["B", 0.6941, 0.1779, 0.795], ["O", 0.7188, 0.1906, 0.7675], ["O", 0.9697, 0.4732, 0.6031], ["O", 0.3717, 0.3649, 0.8224], ["B", 0.0747, 0.5732, 0.786], ["B", 0.475, 0.3588, 0.8093], ["O", 0.5103, 0.2729, 0.9008], ["Mg", 0.8416, 0.3835, 0.934], ["Mg", 0.9783, 0.3127, 0.6242], ["O", 0.6333, 0.1852, 0.9248], ["O", 0.8719, 0.5111, 0.9061], ["Mg", 0.5109, 0.2725, 0.714], ["B", 0.9665, 0.2883, 0.7144], ["O", 0.4565, 0.8395, 0.693], ["B", 0.5178, 0.4939, 0.6794], ["B", 0.7331, 0.917, 0.6863], ["O", 0.6717, 0.7211, 0.8409], ["Mg", 0.7211, 0.5766, 0.8403], ["O", 0.9858, 0.4196, 0.6591], ["O", 0.9315, 0.2656, 0.93], ["O", 0.6067, 0.7336, 0.9098], ["Mg", 0.0121, 0.7914, 0.788], ["O", 0.006, 0.2075, 0.7286], ["O", 0.0078, 0.4225, 0.7194], ["B", 0.533, 0.8367, 0.7147], ["O", 0.5092, 0.5286, 0.6063], ["O", 0.866, 0.7081, 0.7586], ["O", 0.6846, 0.8509, 0.9619], ["O", 0.887, 0.6425, 0.602], ["B", 0.9242, 0.7763, 0.7357], ["B", 0.9131, 0.1367, 0.9219], ["O", 0.2352, 0.0387, 0.7366], ["B", 0.0886, 0.5197, 0.7398], ["B", 0.3954, 0.3661, 0.9518], ["B", 0.1582, 0.4719, 0.8157], ["O", 0.099, 0.0396, 0.6973], ["O", 0.3188, 0.8701, 0.8761], ["O", 0.7577, 0.0915, 0.9688], ["B", 0.6943, 0.2811, 0.7523], ["O", 0.3155, 0.3569, 0.9297], ["B", 0.0588, 0.3687, 0.9465], ["O", 0.069, 0.5177, 0.812], ["O", 0.3755, 0.5522, 0.9011], ["O", 0.7011, 0.8901, 0.6037], ["O", 0.484, 0.812, 0.7405], ["Mg", 0.6525, 0.5515, 0.7606], ["B", 0.5008, 0.4736, 0.6309], ["B", 0.5603, 0.4017, 0.8874], ["O", 0.5565, 0.8264, 0.786], ["O", 0.4211, 0.9398, 0.7838], ["O", 0.4971, 0.0782, 0.9653], ["O", 0.0119, 0.7458, 0.7198], ["O", 0.6439, 0.0488, 0.8059], ["O", 0.8277, 0.5966, 0.6916], ["B", 0.6363, 0.3472, 0.7945], ["O", 0.4788, 0.3972, 0.7375], ["B", 0.0863, 0.1658, 0.6159], ["B", 0.3897, 0.4207, 0.7234], ["O", 0.9121, 0.7041, 0.8205], ["Mg", 0.2131, 0.1405, 0.6618], ["B", 0.0002, 0.8375, 0.962], ["O", 0.4589, 0.3328, 0.6351], ["B", 0.5153, 0.8676, 0.6677], ["O", 0.0566, 0.6296, 0.6844], ["O", 0.6677, 0.866, 0.7104], ["O", 0.2045, 0.6338, 0.7343], ["B", 0.9692, 0.6583, 0.6986], ["B", 0.7349, 0.4645, 0.6838], ["B", 0.0211, 0.5631, 0.6602], ["O", 0.4326, 0.8403, 0.6457], ["O", 0.3633, 0.7267, 0.6037], ["O", 0.0254, 0.9751, 0.9644], ["O", 0.6581, 0.9226, 0.6645], ["O", 0.6664, 0.2651, 0.7263], ["O", 0.0252, 0.4787, 0.7653], ["O", 0.5041, 0.4909, 0.9618], ["O", 0.4685, 0.2469, 0.7964], ["O", 0.5941, 0.423, 0.862], ["O", 0.5447, 0.9767, 0.6061], ["B", 0.7372, 0.9866, 0.9522], ["B", 0.1818, 0.7835, 0.8711], ["O", 0.1061, 0.8101, 0.9642], ["O", 0.5724, 0.665, 0.7562], ["B", 0.6898, 0.0042, 0.6072], ["O", 0.0054, 0.6281, 0.6391], ["O", 0.6856, 0.3188, 0.9634], ["O", 0.6279, 0.9015, 0.8621], ["O", 0.7986, 0.1415, 0.6056], ["O", 0.3987, 0.0517, 0.8425], ["O", 0.8593, 0.7264, 0.9626], ["O", 0.1235, 0.7922, 0.8466], ["B", 0.6508, 0.8122, 0.8512], ["O", 0.7011, 0.2883, 0.8093], ["Mg", 0.3487, 0.0403, 0.8056], ["Mg", 0.2986, 0.7894, 0.758], ["O", 0.3386, 0.2361, 0.9642], ["O", 0.1886, 0.8512, 0.6037], ["B", 0.1819, 0.0653, 0.7606], ["O", 0.0928, 0.1917, 0.6426], ["O", 0.6836, 0.3855, 0.7672], ["O", 0.1317, 0.7117, 0.7827], ["O", 0.6159, 0.4648, 0.8057], ["O", 0.8716, 0.9598, 0.6838], ["O", 0.5257, 0.0718, 0.8845], ["O", 0.2599, 0.4778, 0.7972], ["O", 0.9129, 0.8885, 0.7271], ["O", 0.3714, 0.159, 0.6019], ["B", 0.1366, 0.2491, 0.7394], ["B", 0.9823, 0.7085, 0.8429], ["B", 0.5998, 0.1876, 0.952], ["O", 0.0043, 0.4503, 0.961], ["Mg", 0.5906, 0.9097, 0.9001], ["B", 0.4447, 0.839, 0.6182], ["O", 0.1443, 0.166, 0.7592], ["O", 0.5712, 0.5102, 0.9048], ["O", 0.7697, 0.0168, 0.9247], ["O", 0.3354, 0.1592, 0.695], ["B", 0.5528, 0.1774, 0.902], ["O", 0.5949, 0.4249, 0.6845], ["B", 0.2819, 0.4562, 0.9189], ["O", 0.8788, 0.2346, 0.6917], ["O", 0.4425, 0.8576, 0.9267], ["B", 0.5176, 0.5993, 0.9033]]}, "structure_after_r2scan": {"lattice_angstrom": [[9.567, 5.524, 0.0], [-9.567, 5.524, 0.0], [0.0, 0.0, 49.422]], "sites_fractional": [["Ga", 0.9957, 0.4958, 0.5666], ["Ga", 0.1666, 0.8343, 0.5671], ["Ga", 0.0066, 0.0052, 0.5678], ["Ga", 0.1642, 0.3294, 0.5665], ["Ga", 0.3376, 0.6731, 0.5684], ["Ga", 0.339, 0.1669, 0.5666], ["Ga", 0.5009, 0.5009, 0.5702], ["Ga", 0.673, 0.8351, 0.5679], ["Ga", 0.5021, 0.9976, 0.5667], ["Ga", 0.663, 0.3309, 0.5674], ["Ga", 0.8384, 0.6619, 0.5679], ["Ga", 0.8333, 0.1654, 0.567], ["N", 0.1653, 0.6656, 0.5556], ["N", 0.3362, 0.9968, 0.5544], ["N", 0.1738, 0.1686, 0.5538], ["N", 0.333, 0.5021, 0.5566], ["N", 0.5055, 0.8337, 0.554], ["N", 0.5008, 0.3384, 0.5541], ["N", 0.6709, 0.6667, 0.5567], ["N", 0.8393, 0.0027, 0.5544], ["N", 0.666, 0.1647, 0.5546], ["N", 0.83, 0.4938, 0.5536], ["N", 0.0009, 0.8351, 0.5551], ["N", 0.9977, 0.3317, 0.5541], ["Ga", 0.1667, 0.6666, 0.5156], ["Ga", 0.334, 0.9997, 0.515], ["Ga", 0.1677, 0.1667, 0.5149], ["Ga", 0.3339, 0.5005, 0.5161], ["Ga", 0.5009, 0.8334, 0.515], ["Ga", 0.5002, 0.3348, 0.5152], ["Ga", 0.6671, 0.6664, 0.5162], ["Ga", 0.8343, 0.0004, 0.5152], ["Ga", 0.6665, 0.1667, 0.5151], ["Ga", 0.8324, 0.4989, 0.5148], ["Ga", 0.9999, 0.8338, 0.5155], ["Ga", 0.9993, 0.333, 0.5148], ["N", 0.0, 0.5, 0.5022], ["N", 0.1667, 0.8333, 0.5022], ["N", 0.0, 0.0, 0.5022], ["N", 0.1667, 0.3333, 0.5022], ["N", 0.3333, 0.6667, 0.5022], ["N", 0.3333, 0.1667, 0.5022], ["N", 0.5, 0.5, 0.5022], ["N", 0.6667, 0.8333, 0.5022], ["N", 0.5, 0.0, 0.5022], ["N", 0.6667, 0.3333, 0.5022], ["N", 0.8333, 0.6667, 0.5022], ["N", 0.8333, 0.1667, 0.5022], ["Ga", 0.0, 0.5, 0.4626], ["Ga", 0.1667, 0.8333, 0.4626], ["Ga", 0.0, 0.0, 0.4626], ["Ga", 0.1667, 0.3333, 0.4626], ["Ga", 0.3333, 0.6667, 0.4626], ["Ga", 0.3333, 0.1667, 0.4626], ["Ga", 0.5, 0.5, 0.4626], ["Ga", 0.6667, 0.8333, 0.4626], ["Ga", 0.5, 0.0, 0.4626], ["Ga", 0.6667, 0.3333, 0.4626], ["Ga", 0.8333, 0.6667, 0.4626], ["Ga", 0.8333, 0.1667, 0.4626], ["N", 0.1667, 0.6667, 0.4497], ["N", 0.3333, 1.0, 0.4497], ["N", 0.1667, 0.1667, 0.4497], ["N", 0.3333, 0.5, 0.4497], ["N", 0.5, 0.8333, 0.4497], ["N", 0.5, 0.3333, 0.4497], ["N", 0.6667, 0.6667, 0.4497], ["N", 0.8333, 1.0, 0.4497], ["N", 0.6667, 0.1667, 0.4497], ["N", 0.8333, 0.5, 0.4497], ["N", 0.0, 0.8333, 0.4497], ["N", 1.0, 0.3333, 0.4497], ["Ga", 0.1667, 0.6667, 0.4101], ["Ga", 0.3333, 1.0, 0.4101], ["Ga", 0.1667, 0.1667, 0.4101], ["Ga", 0.3333, 0.5, 0.4101], ["Ga", 0.5, 0.8333, 0.4101], ["Ga", 0.5, 0.3333, 0.4101], ["Ga", 0.6667, 0.6667, 0.4101], ["Ga", 0.8333, 1.0, 0.4101], ["Ga", 0.6667, 0.1667, 0.4101], ["Ga", 0.8333, 0.5, 0.4101], ["Ga", 0.0, 0.8333, 0.4101], ["Ga", 1.0, 0.3333, 0.4101], ["N", 0.0, 0.5, 0.3971], ["N", 0.1667, 0.8333, 0.3971], ["N", 0.0, 0.0, 0.3971], ["N", 0.1667, 0.3333, 0.3971], ["N", 0.3333, 0.6667, 0.3971], ["N", 0.3333, 0.1667, 0.3971], ["N", 0.5, 0.5, 0.3971], ["N", 0.6667, 0.8333, 0.3971], ["N", 0.5, 0.0, 0.3971], ["N", 0.6667, 0.3333, 0.3971], ["N", 0.8333, 0.6667, 0.3971], ["N", 0.8333, 0.1667, 0.3971], ["Ga", 0.0, 0.5, 0.3575], ["Ga", 0.1667, 0.8333, 0.3575], ["Ga", 0.0, 0.0, 0.3575], ["Ga", 0.1667, 0.3333, 0.3575], ["Ga", 0.3333, 0.6667, 0.3575], ["Ga", 0.3333, 0.1667, 0.3575], ["Ga", 0.5, 0.5, 0.3575], ["Ga", 0.6667, 0.8333, 0.3575], ["Ga", 0.5, 0.0, 0.3575], ["Ga", 0.6667, 0.3333, 0.3575], ["Ga", 0.8333, 0.6667, 0.3575], ["Ga", 0.8333, 0.1667, 0.3575], ["N", 0.1667, 0.6667, 0.3446], ["N", 0.3333, 1.0, 0.3446], ["N", 0.1667, 0.1667, 0.3446], ["N", 0.3333, 0.5, 0.3446], ["N", 0.5, 0.8333, 0.3446], ["N", 0.5, 0.3333, 0.3446], ["N", 0.6667, 0.6667, 0.3446], ["N", 0.8333, 1.0, 0.3446], ["N", 0.6667, 0.1667, 0.3446], ["N", 0.8333, 0.5, 0.3446], ["N", 0.0, 0.8333, 0.3446], ["N", 1.0, 0.3333, 0.3446], ["H", 0.3333, 1.0, 0.3239], ["H", 0.1667, 0.1667, 0.3239], ["H", 0.3333, 0.5, 0.3239], ["H", 0.5, 0.8333, 0.3239], ["H", 0.6667, 0.6667, 0.3239], ["H", 0.6667, 0.1667, 0.3239], ["H", 0.8333, 0.5, 0.3239], ["H", 0.0, 0.8333, 0.3239], ["H", 1.0, 0.3333, 0.3239], ["Ga", 0.0006, 0.4941, 0.9972], ["Ga", 0.1618, 0.8305, 0.0001], ["Ga", 0.0026, 0.9991, 0.0017], ["Ga", 0.1554, 0.3283, 0.9998], ["Ga", 0.3337, 0.6694, 0.0007], ["Ga", 0.3361, 0.1721, 0.9995], ["Ga", 0.4985, 0.4975, 0.0002], ["Ga", 0.6689, 0.8384, 0.9996], ["Ga", 0.5014, 0.011, 0.9999], ["Ga", 0.6692, 0.3322, 0.0007], ["Ga", 0.834, 0.67, 0.0003], ["Ga", 0.8282, 0.1604, 0.0018], ["N", 0.1642, 0.6638, 0.0121], ["N", 0.3277, 0.0003, 0.0124], ["N", 0.1676, 0.1685, 0.0131], ["N", 0.3295, 0.498, 0.0116], ["N", 0.5013, 0.8397, 0.0119], ["N", 0.5034, 0.3348, 0.0132], ["N", 0.6637, 0.6669, 0.0119], ["N", 0.8363, 0.9971, 0.014], ["N", 0.667, 0.1687, 0.015], ["N", 0.8367, 0.5031, 0.0111], ["N", 0.9977, 0.8315, 0.0149], ["N", 0.993, 0.3297, 0.014], ["Ga", 0.1654, 0.6658, 0.0519], ["Ga", 0.3322, 0.0001, 0.0521], ["Ga", 0.1669, 0.1671, 0.0524], ["Ga", 0.3323, 0.4991, 0.052], ["Ga", 0.5006, 0.8351, 0.052], ["Ga", 0.5006, 0.3331, 0.0526], ["Ga", 0.6666, 0.667, 0.0521], ["Ga", 0.834, 0.9996, 0.053], ["Ga", 0.6666, 0.1669, 0.0533], ["Ga", 0.8347, 0.5005, 0.0516], ["Ga", 0.9998, 0.8332, 0.0533], ["Ga", 0.999, 0.3332, 0.0527], ["N", 0.0, 0.5, 0.0655], ["N", 0.1667, 0.8333, 0.0655], ["N", 0.0, 0.0, 0.0655], ["N", 0.1667, 0.3333, 0.0655], ["N", 0.3333, 0.6667, 0.0655], ["N", 0.3333, 0.1667, 0.0655], ["N", 0.5, 0.5, 0.0655], ["N", 0.6667, 0.8333, 0.0655], ["N", 0.5, 0.0, 0.0655], ["N", 0.6667, 0.3333, 0.0655], ["N", 0.8333, 0.6667, 0.0655], ["N", 0.8333, 0.1667, 0.0655], ["Ga", 0.0, 0.5, 0.1051], ["Ga", 0.1667, 0.8333, 0.1051], ["Ga", 0.0, 0.0, 0.1051], ["Ga", 0.1667, 0.3333, 0.1051], ["Ga", 0.3333, 0.6667, 0.1051], ["Ga", 0.3333, 0.1667, 0.1051], ["Ga", 0.5, 0.5, 0.1051], ["Ga", 0.6667, 0.8333, 0.1051], ["Ga", 0.5, 0.0, 0.1051], ["Ga", 0.6667, 0.3333, 0.1051], ["Ga", 0.8333, 0.6667, 0.1051], ["Ga", 0.8333, 0.1667, 0.1051], ["N", 0.1667, 0.6667, 0.1181], ["N", 0.3333, 1.0, 0.1181], ["N", 0.1667, 0.1667, 0.1181], ["N", 0.3333, 0.5, 0.1181], ["N", 0.5, 0.8333, 0.1181], ["N", 0.5, 0.3333, 0.1181], ["N", 0.6667, 0.6667, 0.1181], ["N", 0.8333, 1.0, 0.1181], ["N", 0.6667, 0.1667, 0.1181], ["N", 0.8333, 0.5, 0.1181], ["N", 0.0, 0.8333, 0.1181], ["N", 1.0, 0.3333, 0.1181], ["Ga", 0.1667, 0.6667, 0.1577], ["Ga", 0.3333, 1.0, 0.1577], ["Ga", 0.1667, 0.1667, 0.1577], ["Ga", 0.3333, 0.5, 0.1577], ["Ga", 0.5, 0.8333, 0.1577], ["Ga", 0.5, 0.3333, 0.1577], ["Ga", 0.6667, 0.6667, 0.1577], ["Ga", 0.8333, 1.0, 0.1577], ["Ga", 0.6667, 0.1667, 0.1577], ["Ga", 0.8333, 0.5, 0.1577], ["Ga", 0.0, 0.8333, 0.1577], ["Ga", 1.0, 0.3333, 0.1577], ["N", 0.0, 0.5, 0.1706], ["N", 0.1667, 0.8333, 0.1706], ["N", 0.0, 0.0, 0.1706], ["N", 0.1667, 0.3333, 0.1706], ["N", 0.3333, 0.6667, 0.1706], ["N", 0.3333, 0.1667, 0.1706], ["N", 0.5, 0.5, 0.1706], ["N", 0.6667, 0.8333, 0.1706], ["N", 0.5, 0.0, 0.1706], ["N", 0.6667, 0.3333, 0.1706], ["N", 0.8333, 0.6667, 0.1706], ["N", 0.8333, 0.1667, 0.1706], ["Ga", 0.0, 0.5, 0.2102], ["Ga", 0.1667, 0.8333, 0.2102], ["Ga", 0.0, 0.0, 0.2102], ["Ga", 0.1667, 0.3333, 0.2102], ["Ga", 0.3333, 0.6667, 0.2102], ["Ga", 0.3333, 0.1667, 0.2102], ["Ga", 0.5, 0.5, 0.2102], ["Ga", 0.6667, 0.8333, 0.2102], ["Ga", 0.5, 0.0, 0.2102], ["Ga", 0.6667, 0.3333, 0.2102], ["Ga", 0.8333, 0.6667, 0.2102], ["Ga", 0.8333, 0.1667, 0.2102], ["N", 0.1667, 0.6667, 0.2232], ["N", 0.3333, 1.0, 0.2232], ["N", 0.1667, 0.1667, 0.2232], ["N", 0.3333, 0.5, 0.2232], ["N", 0.5, 0.8333, 0.2232], ["N", 0.5, 0.3333, 0.2232], ["N", 0.6667, 0.6667, 0.2232], ["N", 0.8333, 1.0, 0.2232], ["N", 0.6667, 0.1667, 0.2232], ["N", 0.8333, 0.5, 0.2232], ["N", 0.0, 0.8333, 0.2232], ["N", 1.0, 0.3333, 0.2232], ["H", 0.3333, 1.0, 0.2438], ["H", 0.1667, 0.1667, 0.2438], ["H", 0.3333, 0.5, 0.2438], ["H", 0.5, 0.8333, 0.2438], ["H", 0.6667, 0.6667, 0.2438], ["H", 0.6667, 0.1667, 0.2438], ["H", 0.8333, 0.5, 0.2438], ["H", 0.0, 0.8333, 0.2438], ["H", 1.0, 0.3333, 0.2438], ["Mg", 0.1423, 0.1585, 0.943], ["O", 0.0935, 0.2866, 0.9645], ["O", 0.7204, 0.3438, 0.6779], ["B", 0.4981, 0.7543, 0.7615], ["B", 0.9035, 0.613, 0.8943], ["O", 0.6288, 0.315, 0.6037], ["B", 0.3774, 0.7641, 0.9438], ["B", 0.4956, 0.9277, 0.793], ["O", 0.1949, 0.3474, 0.7292], ["B", 0.1698, 0.9135, 0.6254], ["O", 0.1012, 0.2851, 0.6017], ["B", 0.2491, 0.4083, 0.8264], ["O", 0.1574, 0.4541, 0.9274], ["O", 0.3741, 0.4662, 0.6979], ["B", 0.9011, 0.9313, 0.7067], ["B", 0.8296, 0.3199, 0.6802], ["O", 0.0428, 0.0405, 0.6041], ["O", 0.8444, 0.6288, 0.8698], ["B", 0.1721, 0.0526, 0.714], ["O", 0.4889, 0.5315, 0.6556], ["O", 0.1634, 0.9609, 0.6479], ["O", 0.0448, 0.7098, 0.8974], ["O", 0.1521, 0.399, 0.8457], ["B", 0.4974, 0.2698, 0.6132], ["O", 0.1217, 0.9769, 0.7863], ["Mg", 0.6803, 0.6758, 0.9401], ["O", 0.3333, 0.6772, 0.9633], ["O", 0.0089, 0.1153, 0.9152], ["B", 0.9396, 0.5748, 0.6152], ["B", 0.3663, 0.0059, 0.8692], ["B", 0.649, 0.1666, 0.796], ["O", 0.6702, 0.1778, 0.7683], ["O", 0.9689, 0.4748, 0.6044], ["O", 0.3236, 0.3436, 0.8259], ["B", 0.0339, 0.5652, 0.7962], ["B", 0.4255, 0.3402, 0.8118], ["O", 0.4932, 0.2716, 0.9065], ["Mg", 0.8301, 0.381, 0.9348], ["Mg", 0.9667, 0.3068, 0.6264], ["O", 0.6203, 0.1743, 0.9249], ["O", 0.8272, 0.5166, 0.9121], ["Mg", 0.4496, 0.2508, 0.7175], ["B", 0.9101, 0.2755, 0.7217], ["O", 0.4112, 0.8376, 0.6935], ["B", 0.4703, 0.4699, 0.6804], ["B", 0.6884, 0.9143, 0.689], ["O", 0.5846, 0.6736, 0.8434], ["Mg", 0.6699, 0.5566, 0.8427], ["O", 0.9387, 0.396, 0.6609], ["O", 0.9219, 0.2642, 0.9301], ["O", 0.5989, 0.7336, 0.91], ["Mg", 0.9632, 0.7781, 0.7926], ["O", 0.9554, 0.1949, 0.7343], ["O", 0.9303, 0.3976, 0.7312], ["B", 0.4847, 0.8373, 0.7162], ["O", 0.501, 0.5233, 0.607], ["O", 0.819, 0.6876, 0.763], ["O", 0.6809, 0.8456, 0.9615], ["O", 0.8842, 0.6425, 0.6025], ["B", 0.8739, 0.7491, 0.7394], ["B", 0.9072, 0.1371, 0.9218], ["O", 0.1861, 0.0202, 0.74], ["B", 0.0246, 0.4939, 0.7504], ["B", 0.391, 0.3649, 0.9518], ["B", 0.1308, 0.4757, 0.8257], ["O", 0.0429, 0.0068, 0.701], ["O", 0.2596, 0.8983, 0.8844], ["O", 0.7523, 0.0857, 0.9688], ["B", 0.6415, 0.2656, 0.7533], ["O", 0.3082, 0.3585, 0.9303], ["B", 0.0496, 0.3659, 0.9466], ["O", 0.0401, 0.5205, 0.8227], ["O", 0.365, 0.5532, 0.9015], ["O", 0.6935, 0.8873, 0.604], ["O", 0.4288, 0.8, 0.7414], ["Mg", 0.5993, 0.5373, 0.7622], ["B", 0.4936, 0.4665, 0.6316], ["B", 0.5358, 0.3907, 0.8903], ["O", 0.5137, 0.8166, 0.7863], ["O", 0.3753, 0.9268, 0.7866], ["O", 0.489, 0.069, 0.9657], ["O", 0.9641, 0.7195, 0.7242], ["O", 0.6027, 0.0379, 0.807], ["O", 0.771, 0.5581, 0.6999], ["B", 0.5849, 0.3313, 0.7957], ["O", 0.4258, 0.3861, 0.7392], ["B", 0.0694, 0.1616, 0.6162], ["B", 0.3362, 0.4046, 0.724], ["O", 0.8602, 0.6991, 0.8256], ["Mg", 0.1389, 0.0995, 0.666], ["B", 0.997, 0.8351, 0.9619], ["O", 0.4828, 0.3386, 0.6354], ["B", 0.4756, 0.8673, 0.6686], ["O", 0.9973, 0.595, 0.6884], ["O", 0.6238, 0.8791, 0.7134], ["O", 0.1434, 0.601, 0.7431], ["B", 0.9146, 0.6235, 0.7043], ["B", 0.6812, 0.433, 0.6883], ["B", 0.9754, 0.5394, 0.6633], ["O", 0.4009, 0.8457, 0.6455], ["O", 0.3559, 0.7269, 0.604], ["O", 0.0224, 0.9731, 0.9642], ["O", 0.6176, 0.9164, 0.6663], ["O", 0.6102, 0.2469, 0.7273], ["O", 0.9747, 0.4625, 0.777], ["O", 0.5014, 0.4885, 0.9619], ["O", 0.4184, 0.2298, 0.7982], ["O", 0.5553, 0.3967, 0.8643], ["O", 0.5377, 0.9754, 0.6067], ["B", 0.7327, 0.9815, 0.952], ["B", 0.1258, 0.806, 0.8782], ["O", 0.103, 0.8081, 0.9646], ["O", 0.5298, 0.6594, 0.7554], ["B", 0.6825, 0.0012, 0.6076], ["O", 0.9793, 0.6142, 0.6419], ["O", 0.6764, 0.3097, 0.9637], ["O", 0.5847, 0.8839, 0.8624], ["O", 0.7918, 0.1384, 0.6057], ["O", 0.3572, 0.0407, 0.8446], ["O", 0.8558, 0.7241, 0.9627], ["O", 0.0678, 0.8064, 0.8531], ["B", 0.586, 0.7805, 0.8521], ["O", 0.654, 0.2759, 0.8103], ["Mg", 0.3002, 0.0244, 0.8085], ["Mg", 0.247, 0.7677, 0.7633], ["O", 0.3337, 0.2347, 0.964], ["O", 0.1827, 0.8543, 0.6045], ["B", 0.1364, 0.052, 0.7639], ["O", 0.0542, 0.1788, 0.643], ["O", 0.6281, 0.3686, 0.7682], ["O", 0.0885, 0.7022, 0.7908], ["O", 0.5657, 0.4475, 0.8078], ["O", 0.8233, 0.9441, 0.6868], ["O", 0.4919, 0.0707, 0.8855], ["O", 0.2351, 0.4914, 0.8067], ["O", 0.85, 0.851, 0.7289], ["O", 0.3758, 0.1655, 0.6025], ["B", 0.0896, 0.2363, 0.7425], ["B", 0.9285, 0.7149, 0.8489], ["B", 0.591, 0.1785, 0.9523], ["O", 0.9948, 0.4464, 0.9614], ["Mg", 0.586, 0.9085, 0.901], ["B", 0.4291, 0.8413, 0.6186], ["O", 0.1059, 0.1574, 0.762], ["O", 0.559, 0.51, 0.9057], ["O", 0.7647, 0.0142, 0.9246], ["O", 0.2777, 0.137, 0.6977], ["B", 0.5308, 0.1718, 0.9042], ["O", 0.5425, 0.3986, 0.6874], ["B", 0.273, 0.4559, 0.9193], ["O", 0.8398, 0.2295, 0.6969], ["O", 0.4295, 0.8521, 0.9256], ["B", 0.507, 0.5999, 0.9036]]}, "definitions": "The barrier for holes is the channel's valence edge less the insulator's, and that for electrons is the insulator's conduction edge less the channel's. By our own rule, the glass's valence edge passes over one filled level for every 20 anions, which in oxides usually puts it 0.2 to 0.7 eV under the highest, and with nitrogen can put it further. Its conduction edge passes over up to as many empty levels that are spread over fewer than ten atoms.", "run_times": ["r²SCAN and HSE06 on the channel's crystal (4 atoms): 11 s on 16 vCPUs (Intel Xeon).", "melt, quench and vibrations of the glass with PET-MAD, 6 runs (132 atoms): 3,527 to 3,620 s each on 4 vCPUs (AMD EPYC).", "r²SCAN relaxation of the glass in the DFT code, 6 runs (132 atoms): 134 to 739 s each on 16 vCPUs (AMD EPYC, Intel Xeon).", "levels of the glass in the DFT code, once with HSE06 and twice with dielectric-dependent PBE0, 6 runs (132 atoms): 233 to 580 s each on 16 vCPUs (AMD EPYC, Intel Xeon).", "melt and quench of the insulator on the channel with PET-MAD, 10 runs (321 atoms): 1,649 to 3,174 s each on 16 vCPUs (AMD EPYC, Intel Xeon).", "r²SCAN relaxation of the stack in the DFT code, 10 runs (411 atoms): 580 to 1,774 s each on 16 vCPUs (Intel Xeon)."]}